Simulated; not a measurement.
{"formula": "NaAgZr2F11", "space_group": "P-1", "property": "band gap and magnetic moments under pressure", "method": {"name": "r²SCAN, from cells of slightly less and more volume with the shape and atoms relaxed, at 0 K", "program": "dft", "known_error": "In our tests of r²SCAN on nine mostly stiff crystals without moments, the gap's dE/d ln V was on average 1.0 eV from the measured one and its dE/dP 7 meV per GPa, though a soft crystal's error per GPa can be many times that, and those tests say nothing of a magnet's slopes."}, "notes": ["The remaining notes are on the crystal's structure and ground state.", "r²SCAN can choose the wrong magnetic order, or give one to a crystal that really has none."], "caution": "Some of these results are doubtful; see the notes after them.", "structure": {"cell": {"a": 5.563, "b": 5.894, "c": 7.83, "alpha": 111.41, "beta": 95.78, "gamma": 105.88}, "sites": [["Na", "1a", 0, 0, 0], ["Ag", "1g", 0, 0.5, 0.5], ["Zr", "2i", 0.4906, 0.2631, 0.7695], ["F", "1f", 0.5, 0, 0.5], ["F", "2i", 0.2236, 0.9351, 0.7385], ["F", "2i", 0.2744, 0.5089, 0.3413], ["F", "2i", 0.2248, 0.8069, 0.1163], ["F", "2i", 0.2029, 0.3566, 0.6615], ["F", "2i", 0.3568, 0.3395, 0.0265]], "relaxed_in": "r²SCAN", "starting_structure": "a measured one from the Crystallography Open Database"}, "values": {"gap_slope_with_pressure_meV_per_GPa": -17.5, "gap_slope_with_log_volume_eV": 0.45, "least_direct_gap_slope_with_log_volume_eV": 0.92, "log_moment_slope_with_log_volume": -0.08, "hydrostatic_bulk_modulus_GPa": 25.5}, "ground_state": {"method": "r²SCAN", "program": "dft", "energy_above_hull_meV_per_atom": 26, "band_gap_eV": 1.17, "magnetic_order": "ferromagnetic", "kind_of_order_is_decided_in_this_method": false}, "notes_on_the_results": {"notes": ["With 2% less and more volume (steps of 0.02 in ln V), and the shape and atoms relaxed, in the same magnetic order, the pressure changes by +0.56 and −0.46 GPa, which is a bulk modulus of 25.5 GPa. Each 1% of volume changes a by 0.64%, b by 0.16% and c by 0.24%, and the angles too.", "The r²SCAN gap changes by −10 meV when squeezed and by +8 meV when stretched, so dE/d ln V is 0.45 eV and dE/dP is −17.5 meV per GPa.", "The least direct gap changes by −16 meV when squeezed and by +21 meV when stretched, so its dE/d ln V is 0.92 eV and its dE/dP is −35.8 meV per GPa.", "The integral of the spin density's size, which is 0.07 μB per atom, changes by +0.14% when squeezed and by −0.18% when stretched, so d ln m/d ln V is −0.08. The net moment doesn't change.", "A slope of under 1 eV in the volume is within the method's error, so even its sign is unsure.", "The remaining notes are on the crystal's structure and ground state.", "The crystal's relaxation moved far from the starting structure.", "The magnetic order is undecided, since the lowest states are too close to rank with confidence.", "Without a U, the gap in r²SCAN of a compound with moments on an open d shell can be several times too narrow."]}, "run_times": {"this_property": ["r²SCAN relaxation in a fixed cell, 11 runs (15 atoms, 196 k-points, spin-polarised): from 38 s (1 step) to 1.9 min (7 steps) on 16 vCPUs (AMD EPYC), summing to 14 min.", "r²SCAN single point with band energies, 3 runs (15 atoms, 196 k-points, spin-polarised): from 31 s (bands at 80 k-points) to 35 s (bands at 101 k-points) on 16 vCPUs (AMD EPYC), summing to 99 s.", "Together these used 4.3 vCPU-hours."]}}